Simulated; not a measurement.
{"formula": "CaYIn2", "space_group": "Fm-3m", "property": "Bader charges", "method": {"name": "r²SCAN, with Bader's analysis of the density", "program": "our DFT code", "known_error": "In our tests on over 100 crystals, our DFT code's and VASP's mean charges of an element differed by 0.01 e in the median, and by about 0.3 e at most, in perchlorates, where our DFT code's match a calculation with all the electrons."}, "notes": ["A Bader charge is not an oxidation state: in a salt it's usually smaller, and in an alloy it also counts how the atoms share the space.", "Our own script averages the atoms' charges, and gives any maximum of the density on a bond between two like atoms of a non-metal or metalloid to those atoms.", "Electrons between the atoms, as in an electride, count as an atom's unless the density has a maximum there."], "caution": "The crystal's structure or ground state is in some doubt; see the notes after the results.", "values": {"mean_charges_e": {"Ca": 1.3, "Y": 1.45, "In": -1.38}, "mean_basin_volumes_Å3": {"Ca": 14.8, "Y": 19.3, "In": 37.5}}, "structure": {"cell": {"a": 7.586}, "sites": [["Ca", "4a", 0, 0, 0], ["Y", "4b", 0.5, 0.5, 0.5], ["In", "8c", 0.25, 0.25, 0.25]], "relaxed_in": "r²SCAN", "starting_structure": "a calculated one from the Alexandria database"}, "ground_state": {"method": "r²SCAN", "program": "our DFT code", "energy_above_hull_meV_per_atom": 28, "magnetic_order": "none"}, "notes_on_the_results": {"notes": ["The remaining notes are on the crystal's structure and ground state.", "Another structure of this formula, one from Alexandria in space group P4/mmm, lies 19 meV per atom below the crystal."]}, "run_times": {"this_property": ["Our DFT code, r²SCAN single point with Bader charges (4 atoms, 2,000 k-points): 5 s on 4 vCPUs (AMD EPYC)."]}}